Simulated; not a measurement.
{"series": "addition to dangling bonds, as the cover of the other sites changes (reaction: SiHCl(g) → SiHCl*; crystal: Si; face: (001)-2×1 with rebonded SB steps; at the two atoms of the upper terrace's last dimer (bare Si and bare Si))", "what_changes": "the cover of the other sites", "about": "These values are gathered from the members' own records, and the series may have further members that aren't given here. A pair of members is compared in the methods that have both. The methods disagree on it if two put it in opposite orders, each by more than any stated margin, and it's otherwise too close to tell if one is within that margin. Signs are counted likewise. A percentage is null where the mean size is within the margin. Agreement between methods doesn't show that they're right.", "quantities": [{"quantity": "the largest rise on the whole way from the reactants to the products, any desorption included, in eV", "methods_and_checks": [{"for": ["H"], "about": "Plane-wave PAW DFT on slabs in the DFT code, with no zero-point terms. A learned potential proposed the structures, r²SCAN+rVV10 converged them, and any other method is a single point on those. This sort of step missed our check against measurements. Against the measured activation energy of acetylene's sticking on Si(001), with zero-point terms added and the lowest of our mechanisms, r²SCAN+rVV10 was 0.50 eV too low (311% of its size). On the same structures the error was 0.48 eV (302%) in HSE06-D3(BJ), 0.41 eV (255%) in rev-vdW-DF2, 0.01 eV (6%) in RPBE. An apparent activation energy of sticking is only a rough measure of the saddle's energy from the gas. RPBE has no dispersion term, so can put a state that dispersion binds, as it does a large adsorbed molecule, far too high. The methods' agreement is therefore also counted without it. A value “on a cluster” is a hybrid's on the slab, corrected to the named method on a cluster that is cut from it, and so isn't independent of that hybrid's."}, {"for": ["none"], "about": "Plane-wave PAW DFT on slabs in the DFT code, with no zero-point terms. A learned potential proposed the structures, r²SCAN+rVV10 converged them, and any other method is a single point on those. This sort of step missed our check against measurements. Against the measured activation energy of acetylene's sticking on Si(001), with zero-point terms added and the lowest of our mechanisms, r²SCAN+rVV10 was 0.50 eV too low (311% of its size). On the same structures the error was 0.48 eV (302%) in HSE06-D3(BJ), 0.41 eV (255%) in rev-vdW-DF2, 0.01 eV (6%) in RPBE. An apparent activation energy of sticking is only a rough measure of the saddle's energy from the gas. RPBE has no dispersion term, so can put a state that dispersion binds, as it does a large adsorbed molecule, far too high. The methods' agreement is therefore also counted without it."}], "members": [{"member": "H", "note": "No saddle was found.", "r²SCAN+rVV10": 0.0}, {"member": "none", "note": "No saddle was found. Its own record lists a doubt.", "r²SCAN+rVV10": 0.0}]}, {"quantity": "the reaction energy, in eV", "methods_and_checks": [{"for": ["H"], "about": "Plane-wave PAW DFT on slabs in the DFT code, with no zero-point terms. A learned potential proposed the structures, r²SCAN+rVV10 converged them, and any other method is a single point on those. This sort of step missed our check against measurements. Against the measured activation energy of acetylene's sticking on Si(001), with zero-point terms added and the lowest of our mechanisms, r²SCAN+rVV10 was 0.50 eV too low (311% of its size). On the same structures the error was 0.48 eV (302%) in HSE06-D3(BJ), 0.41 eV (255%) in rev-vdW-DF2, 0.01 eV (6%) in RPBE. An apparent activation energy of sticking is only a rough measure of the saddle's energy from the gas. RPBE has no dispersion term, so can put a state that dispersion binds, as it does a large adsorbed molecule, far too high. The methods' agreement is therefore also counted without it. A value “on a cluster” is a hybrid's on the slab, corrected to the named method on a cluster that is cut from it, and so isn't independent of that hybrid's."}, {"for": ["none"], "about": "Plane-wave PAW DFT on slabs in the DFT code, with no zero-point terms. A learned potential proposed the structures, r²SCAN+rVV10 converged them, and any other method is a single point on those. This sort of step missed our check against measurements. Against the measured activation energy of acetylene's sticking on Si(001), with zero-point terms added and the lowest of our mechanisms, r²SCAN+rVV10 was 0.50 eV too low (311% of its size). On the same structures the error was 0.48 eV (302%) in HSE06-D3(BJ), 0.41 eV (255%) in rev-vdW-DF2, 0.01 eV (6%) in RPBE. An apparent activation energy of sticking is only a rough measure of the saddle's energy from the gas. RPBE has no dispersion term, so can put a state that dispersion binds, as it does a large adsorbed molecule, far too high. The methods' agreement is therefore also counted without it."}], "members": [{"member": "H", "r²SCAN+rVV10": -3.39, "CCSD(T) on a cluster": -3.04, "HSE06-D3(BJ)": -3.36, "rev-vdW-DF2": -2.96, "RPBE": -2.65, "ωB97M-V on a cluster": -3.07}, {"member": "none", "note": "Its own record lists a doubt.", "r²SCAN+rVV10": -3.23, "HSE06-D3(BJ)": -3.23, "rev-vdW-DF2": -2.79, "RPBE": -2.49}], "agreement": {"margin": 0.03, "all methods but CCSD(T) on a cluster and RPBE and ωB97M-V on a cluster": {"on_each_member's_sign": {"agree": 2, "disagree": 0}, "on_each_pair's_order": {"agree": 1, "disagree": 0}}, "all methods": {"on_each_member's_sign": {"agree": 2, "disagree": 0}, "on_each_pair's_order": {"agree": 1, "disagree": 0}}, "HSE06-D3(BJ) against r²SCAN+rVV10": {"on_each_member's_sign": {"agree": 2, "disagree": 0}, "on_each_pair's_order": {"agree": 1, "disagree": 0}, "mean_difference": 0.015, "mean_absolute_difference_as_percent_of_the_mean_size": 0.5, "mean_absolute_difference_in_changes_between_members_as_percent_of_their_mean_size": 18.8}, "rev-vdW-DF2 against r²SCAN+rVV10": {"on_each_member's_sign": {"agree": 2, "disagree": 0}, "on_each_pair's_order": {"agree": 1, "disagree": 0}, "mean_difference": 0.435, "mean_absolute_difference_as_percent_of_the_mean_size": 13.1, "mean_absolute_difference_in_changes_between_members_as_percent_of_their_mean_size": 6.2}, "RPBE against r²SCAN+rVV10": {"on_each_member's_sign": {"agree": 2, "disagree": 0}, "on_each_pair's_order": {"agree": 1, "disagree": 0}, "mean_difference": 0.74, "mean_absolute_difference_as_percent_of_the_mean_size": 22.4, "mean_absolute_difference_in_changes_between_members_as_percent_of_their_mean_size": 0.0}}}]}